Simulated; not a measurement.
{"formula": "Na3Th(PO4)(P2O7)", "space_group": "P-1", "property": "band gap under pressure", "method": {"name": "r²SCAN, from cells of slightly less and more volume with the shape and atoms relaxed, at 0 K", "program": "dft", "known_error": "In our tests of r²SCAN on nine mostly stiff crystals without moments, the gap's dE/d ln V was on average 1.0 eV from the measured one and its dE/dP 7 meV per GPa, though a soft crystal's error per GPa can be many times that."}, "notes": ["The slopes leave out spin–orbit coupling, which can change them.", "The remaining notes are on the crystal's structure and ground state.", "The gap in r²SCAN is typically 20 to 30% too narrow, by our tests."], "structure": {"cell": {"a": 6.491, "b": 8.691, "c": 8.882, "alpha": 109.42, "beta": 93.3, "gamma": 103.71}, "sites": [["Na", "2i", 0.0972, 0.3209, 0.4363], ["Na", "2i", 0.1346, 0.5041, 0.8645], ["Na", "2i", 0.1931, 0.9085, 0.957], ["Th", "2i", 0.4255, 0.1655, 0.7114], ["P", "2i", 0.0943, 0.8837, 0.2953], ["P", "2i", 0.3546, 0.3623, 0.1294], ["P", "2i", 0.4022, 0.7213, 0.638], ["O", "2i", 0.0029, -0.0039, 0.7587], ["O", "2i", 0.093, 0.2382, 0.6659], ["O", "2i", 0.1228, 0.3583, 0.1066], ["O", "2i", 0.2008, 0.5986, 0.6473], ["O", "2i", 0.2081, 0.7801, 0.1656], ["O", "2i", 0.2723, 0.973, 0.4442], ["O", "2i", 0.3895, 0.3196, 0.2922], ["O", "2i", 0.4133, 0.2207, 0.9968], ["O", "2i", 0.413, 0.903, 0.7455], ["O", "2i", 0.4403, 0.7022, 0.4669], ["O", "2i", 0.4873, 0.4662, 0.8386]], "relaxed_in": "r²SCAN", "starting_structure": "a calculated one from the Materials Project"}, "values": {"gap_slope_with_pressure_meV_per_GPa": 48.5, "gap_slope_with_log_volume_eV": -3.23, "least_direct_gap_slope_with_log_volume_eV": -3.28, "hydrostatic_bulk_modulus_GPa": 66.7}, "ground_state": {"method": "r²SCAN", "program": "dft", "energy_above_hull_meV_per_atom": 0, "band_gap_eV": 5.75, "band_gap_with_spin_orbit_eV": 5.7, "magnetic_order": "none"}, "notes_on_the_results": {"notes": ["With 2% less and more volume (steps of 0.02 in ln V), and the shape and atoms relaxed, the pressure changes by +1.39 and −1.28 GPa, which is a bulk modulus of 66.7 GPa. Each 1% of volume changes a by 0.19%, b by 0.39% and c by 0.34%, and the angles too.", "The r²SCAN gap changes by +62 meV when squeezed and by −67 meV when stretched, so dE/d ln V is −3.23 eV and dE/dP is 48.5 meV per GPa.", "The least direct gap changes by +64 meV when squeezed and by −67 meV when stretched, so its dE/d ln V is −3.28 eV and its dE/dP is 49.1 meV per GPa."]}, "run_times": {"this_property": ["r²SCAN relaxation in a fixed cell, 11 runs (36 atoms, 96 k-points): from 68 s (5 steps) to 1.9 min (8 steps) on 16 vCPUs (AMD EPYC), summing to 17 min.", "r²SCAN single point with band energies, 3 runs (36 atoms, 36 k-points): from 31 s (bands at 81 k-points) to 36 s (bands at 83 k-points) on 16 vCPUs (AMD EPYC), summing to 1.7 min.", "Together these used 4.9 vCPU-hours."]}}